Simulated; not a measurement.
{"property": "formation energy and charge levels of a defect in a 2D semiconductor or insulator", "host": "monolayer PtS₂ (1T)", "formula": "PtS2", "defect": "Pd on a site of S", "symbol": "Pd_S", "series": ["Atoms on a site of S, in monolayer PtS₂, with what is put in changing", "Monolayers with Pd on the site of an anion, with the host changing"], "method": "Plane-wave PAW DFT in our DFT code, on a free-standing monolayer that repeats only in its plane, with no symmetry and no vibrations. r²SCAN+rVV10 made 61 rough relaxations in a cell of 36 sites at one k-point, from different sites, remade bonds, random moves and net spins, and from the lowest neutral shapes among 120 relaxations in a learned potential. The search had no starts from the learned potential PET-MAD. In 3,051 other cases its starts gave a neutral form over 0.1 eV (4% of a typical gap) below the other first starts' in 1.0%, and such a form of another defect in 2.4%. That test covered only neutral states. r²SCAN+rVV10 relaxed the lowest few at each charge in the main cell of 75 sites at Γ, and HSE06, which has no dispersion here, relaxed the lowest few of those, and each charge's shape at the next. r²SCAN+rVV10 also tried HSE06's lowest. rev-vdW-DF2 relaxed only r²SCAN+rVV10's lowest, or failing that HSE06's. Each of these three functionals has its own lattice, which is held. Forces were brought under 0.025 eV/Å. The charges from −2 to +2 were tried. The screened hybrid is a single point on HSE06's structure. It is r²SCAN with a share of exact exchange that follows the sheet's calculated screening, from 7% at short range to 100% at long range. Spin–orbit coupling is only in the values that name it, which are single points with any moment along the normal. Each listed charge's lowest state in the main cell was tested by our DFT code's search for lower electronic states. A charged cell is corrected to a lone defect by our own form of the dielectric-slab correction (after Komsa and others, Phys. Rev. X 4, 031044), with r²SCAN+rVV10's static polarisabilities and the far atoms' potentials.", "lab_check_and_known_error": "This kind missed its lab check for levels, sites and ionisation energies, and passed it for the type of doping. The levels were measured by tunnelling in Mo and W dichalcogenides on substrates, while these sheets are free, and are themselves uncertain by 0.1 to 0.35 eV. With spin–orbit shifts added, HSE06's one-electron levels missed 21 measured depths by 0.30 eV on average (14% of the gap, against a mark of 10%), mostly by being shallower, and ordered 87% of clearly different pairs rightly. Its charge transition levels missed 12 by 0.29 eV (15%), the screened hybrid's by 0.27 (14%), and both ordered only 55% rightly. HSE06 had the measured type of doping in 24 of 26 cases, and the site, shape or spin in 10 of 14, some of them measured on thicker crystals, and two hosts' ionisation energies missed by 3% on average. Before doubtful measurements were set aside those were 25 of 29, 10 of 15 and, for three hosts, 6%. No formation energy was checked against a measurement. In r²SCAN+rVV10, and mostly in Mo and W dichalcogenides, a cell about twice as large moved formation energies and levels by 0.02 eV on average (under 1% of the mean energy or gap), though a shallow carrier's can move by 0.2. In that functional VASP repeated 49 formation energies to 0.02 eV on average (0.7% of their mean size), and 99 levels to under 0.01 eV (0.3% of the gap). In 59 cases from across this kind, a search with three times the starts found an HSE06 state that was over 0.1 eV lower (4% of a typical gap) at 10 of 195 charges, by up to 0.85 eV, though at none in a Mo or W dichalcogenide.", "definitions": "A defect counts as named while its guests stay near their sites and no other atom leaves its own by most of a bond. Other defects of the same atoms, such as swaps, weren't searched in full. Charge transition levels are thermodynamic, between the lowest shapes and spins found at each charge, and include the weakly screened energy of charging a sheet in vacuum. Of the band gaps, only the screened hybrid's and G₀W₀'s have that energy too, so a level just beyond another method's edge (a negative depth) can be inside a free sheet's gap. The screened hybrid's depths can be a few tenths of an eV too large, as its gap is mostly wider than G₀W₀'s and lacks spin–orbit coupling. A substrate or a dielectric would narrow the gap, and make donors and acceptors shallower. A carrier spreads over the cell if its mean weight on the outer half of the atoms is over 60% of that on all. A charge that is only such a carrier isn't counted, and a method that doesn't hold a charge has no value for its levels. A defect that is positive at mid-gap acts as a donor, and one that is negative as an acceptor, while a neutral one may still be a deep trap. There two charges are given where a level lies within 0.1 eV, and a neutral defect's spread carrier counts as given up. The screening length is 2π times the in-plane polarisability. One-electron levels are Kohn–Sham eigenvalues above that method's valence band, aligned by the far atoms with no charge correction. They're among the ten bands on either side of the last filled one, less those that spread over the cell. Without spin or spin–orbit coupling each holds two electrons. HSE06's solid reservoirs have r²SCAN+rVV10's cells, which are scaled to its own minimum unless they hold layers, chains or molecules. In a limit that is rich in one of the host's elements, the monolayer sets the other's, and no further compound is considered. A method in which the monolayer is unstable against its elements has no such limits. Heights count from the bent sheet, and nearest atoms are in Å from the defect's middle, with z along the normal. Moments are Hirshfeld's. A small v is a vacancy.", "notes": ["HSE06 suits metals poorly, so its formation energies that rest on metallic Pt are less sure, though the levels don't rest on that. In HSE06, r²SCAN+rVV10 and rev-vdW-DF2 that metal has a cohesion of about 4.9, 6.1 and 5.9 eV an atom.", "HSE06 suits metals poorly, so its formation energies that rest on metallic Pd are less sure, though the levels don't rest on that. In HSE06, r²SCAN+rVV10 and rev-vdW-DF2 that metal has a cohesion of about 3.0, 4.4 and 4.0 eV an atom.", "In HSE06 the level to the charge +2 lies well inside the valence band, and isn't listed.", "In HSE06 the level to the charge -2 lies well inside the conduction band, and isn't listed.", "In HSE06 the charge +1 is stable over less than 0.15 eV, which is within the method's error.", "In HSE06 the charge -1 is stable over less than 0.15 eV, which is within the method's error."], "host_values": {"lattice_constants_Å": {"HSE06": [3.525], "r²SCAN+rVV10": [3.524], "rev-vdW-DF2": [3.551]}, "bonds_in_HSE06_Å": {"Pt–S": [2.38]}, "band_gap_eV": {"HSE06": 2.69, "screened hybrid": 3.16, "r²SCAN+rVV10": 2.06, "rev-vdW-DF2": 1.76, "r²SCAN+rVV10 with spin–orbit coupling": 2.02, "G₀W₀ from r²SCAN, on HSE06's structure": 3.03}, "valence_band_from_the_vacuum_eV": {"HSE06": -7.02, "screened hybrid": -7.26, "r²SCAN+rVV10": -6.68, "rev-vdW-DF2": -6.56, "r²SCAN+rVV10 with spin–orbit coupling": -6.6}, "static_screening_length_in_r²SCAN+rVV10_Å": 37.1, "carriers_trapped_by_the_perfect_sheet": {"about": "In the same cells and methods, the sheet with no defect was searched for a pair of holes or of electrons that traps itself, from joined atoms and broken bonds, and in HSE06 for a single carrier, from a few distortions. A positive depth means that they are lower trapped than in the band, and a negative one that the state is metastable. No barrier to trapping was calculated, and none of this was checked against a measurement.", "states": [{"carriers": "an electron", "structure_in_HSE06": "No bond is made or broken. The largest moment is 0.37 μB, on Pt.", "transition": "(0/-1)", "below_the_conduction_band_eV": {"HSE06": -0.29, "screened hybrid": 0.0}}, {"carriers": "a hole", "structure_in_HSE06": "No bond is made or broken. The largest moment is 0.27 μB, on S.", "transition": "(+1/0)", "above_the_valence_band_eV": {"HSE06": -0.38}}]}, "formation_energy_eV_per_formula_unit": {"HSE06": -1.43, "r²SCAN+rVV10": -1.1, "rev-vdW-DF2": -0.99}}, "formation_energy_when_neutral_eV": {"from fcc Pd and α-S": {"HSE06": 1.26, "r²SCAN+rVV10": 1.65, "rev-vdW-DF2": 1.56}, "on the two limits": "They are lower bounds, since a guest's own compounds with the host's elements may form first, which can raise them by several eV.", "Pt-rich, with Pd from fcc Pd": {"HSE06": 0.54, "r²SCAN+rVV10": 1.1, "rev-vdW-DF2": 1.06}, "S-rich, with Pd from fcc Pd": {"HSE06": 1.26, "r²SCAN+rVV10": 1.65, "rev-vdW-DF2": 1.56}}, "charge_with_the_Fermi_level_at_mid_gap": {"HSE06": "0", "screened hybrid": "0", "r²SCAN+rVV10": "0", "rev-vdW-DF2": "0"}, "charges_stable_within_the_gap": {"HSE06": [1, 0, -1], "screened hybrid": [1, 0, -1]}, "charge_transition_levels": [{"transition": "(+1/0)", "from_the_vacuum_eV": {"HSE06": -6.92, "screened hybrid": -6.93, "r²SCAN+rVV10": -6.85, "rev-vdW-DF2": -6.8, "r²SCAN+rVV10 with spin–orbit coupling": -6.81}, "above_the_valence_band_eV": {"HSE06": 0.1, "screened hybrid": 0.34, "r²SCAN+rVV10": -0.17, "rev-vdW-DF2": -0.24, "r²SCAN+rVV10 with spin–orbit coupling": -0.21}, "below_the_conduction_band_eV": {"HSE06": 2.59, "screened hybrid": 2.82, "r²SCAN+rVV10": 2.23, "rev-vdW-DF2": 2.0, "r²SCAN+rVV10 with spin–orbit coupling": 2.22}}, {"transition": "(0/-1)", "from_the_vacuum_eV": {"HSE06": -4.4, "screened hybrid": -4.41, "r²SCAN+rVV10": -4.38, "rev-vdW-DF2": -4.46, "r²SCAN+rVV10 with spin–orbit coupling": -4.38}, "above_the_valence_band_eV": {"HSE06": 2.62, "screened hybrid": 2.85, "r²SCAN+rVV10": 2.3, "rev-vdW-DF2": 2.1, "r²SCAN+rVV10 with spin–orbit coupling": 2.22}, "below_the_conduction_band_eV": {"HSE06": 0.07, "screened hybrid": 0.31, "r²SCAN+rVV10": -0.24, "rev-vdW-DF2": -0.34, "r²SCAN+rVV10 with spin–orbit coupling": -0.2}}], "agreement_of_the_methods": "HSE06, r²SCAN+rVV10 and rev-vdW-DF2 agree on the sign of the formation energy from the elements, and span 0.39 eV, or 24% of the largest. HSE06, screened hybrid, r²SCAN+rVV10 and rev-vdW-DF2 agree on its charge at mid-gap. From the vacuum, the 4 functionals' (+1/0) levels span 0.13 eV, or 5% of HSE06's gap. From the vacuum, the 4 functionals' (0/-1) levels span 0.08 eV, or 3% of HSE06's gap.", "states": [{"charge": 1, "method": "HSE06", "net_spin_μB": 1, "structure": "One Pd lies 0.30 Å outwards from a site of S, with 3 Pt at 2.58 Å.", "largest_moments_μB": ["S 0.13", "S 0.13", "S 0.13"], "Bader_charges_e": ["Pd +0.17"], "one_electron_levels_in_the_gap_eV": {"HSE06": ["0.13: up, filled, 74% on S, 19% on Pt, 7% on Pd", "2.34 (×2): up, empty, 43% on S, 38% on Pt, 19% on Pd", "0.61: down, empty, 71% on S, 20% on Pt, 9% on Pd", "2.48 (×2): down, empty, 48% on S, 38% on Pt, 14% on Pd"], "r²SCAN+rVV10 with spin–orbit coupling": ["0.07: filled", "0.17: empty", "1.67: empty", "1.74: empty", "1.82: empty", "1.89: empty"]}, "charge_correction_eV": 0.83, "nearest_atoms": ["Pd 0.00 0.00 1.51", "Pt 0.00 -2.04 -0.06", "Pt -1.77 1.02 -0.06", "Pt 1.77 1.02 -0.06", "S -1.75 -1.01 -1.23", "S 1.75 -1.01 -1.23", "S 0.00 2.02 -1.23", "S 1.74 -3.03 1.21", "S 3.49 0.00 1.20", "S -1.75 -3.03 1.21", "S -3.49 0.00 1.20", "S -1.75 3.02 1.20", "S 1.75 3.02 1.20"]}, {"charge": 0, "method": "HSE06", "net_spin_μB": 0, "structure": "One Pd lies 0.29 Å outwards from a site of S, with 3 Pt at 2.55 Å.", "Bader_charges_e": ["Pd +0.11"], "one_electron_levels_in_the_gap_eV": {"HSE06": ["0.35: filled, 71% on S, 21% on Pt, 9% on Pd", "2.54 (×2): empty, 46% on S, 38% on Pt, 16% on Pd"], "r²SCAN+rVV10 with spin–orbit coupling": ["0.08 (×2): filled", "0.18 (×2): filled", "1.82 (×2): empty", "1.96 (×2): empty"]}, "nearest_atoms": ["Pd 0.00 0.00 1.51", "Pt 0.00 -2.03 -0.04", "Pt -1.76 1.02 -0.04", "Pt 1.76 1.02 -0.04", "S 1.75 -1.01 -1.23", "S 0.00 2.02 -1.23", "S -1.75 -1.01 -1.23", "S 1.75 -3.03 1.21", "S -1.75 -3.03 1.21", "S -3.50 0.00 1.21", "S -1.75 3.03 1.21", "S 3.50 0.00 1.21", "S 1.75 3.03 1.21"]}, {"charge": -1, "method": "HSE06", "net_spin_μB": 1, "structure": "One Pd lies 0.33 Å outwards and 0.07 Å sideways from a site of S, with 3 Pt at 2.55 (×2) and 2.63 Å.", "largest_moments_μB": ["Pt 0.27", "Pd 0.22", "S 0.20", "Pt 0.05"], "Bader_charges_e": ["Pd +0.10"], "one_electron_levels_in_the_gap_eV": {"HSE06": ["0.02: up, filled, 69% on S, 30% on Pt", "0.07 (×2): up, filled, 66% on S, 32% on Pt", "0.39: up, filled, 72% on S, 21% on Pt, 7% on Pd", "1.84: up, filled, 46% on S, 36% on Pt, 18% on Pd", "2.57: up, empty, 44% on S, 38% on Pt, 18% on Pd", "0.04: down, filled, 68% on S, 31% on Pt", "0.10 (×2): down, filled, 66% on S, 32% on Pt", "0.61: down, filled, 67% on S, 22% on Pt, 11% on Pd"], "r²SCAN+rVV10 with spin–orbit coupling": ["0.01: filled", "0.05 (×2): filled", "0.07 (×2): filled", "0.27 (×2): filled", "0.30: filled", "0.38: filled", "1.72: filled", "1.96: empty"]}, "charge_correction_eV": 0.76, "nearest_atoms": ["Pd 0.00 0.00 1.54", "Pt 0.00 -2.10 -0.04", "Pt -1.76 0.97 -0.03", "Pt 1.76 0.97 -0.03", "S 1.74 -1.06 -1.21", "S -1.74 -1.06 -1.21", "S 0.00 1.96 -1.20", "S -1.75 2.98 1.22", "S 1.75 2.98 1.22", "S 3.50 -0.07 1.21", "S -3.50 -0.07 1.21", "S 1.74 -3.13 1.17", "S -1.74 -3.13 1.17"]}], "run_times": ["r²SCAN+rVV10 single point in our DFT code (36 atoms): 13 s on 4 vCPUs (AMD EPYC).", "r²SCAN+rVV10 rough relaxations of the search, up to eight in turn, in our DFT code, 16 runs (36 atoms): 35 to 811 s each on 4 vCPUs (AMD EPYC 9755).", "relaxations with a learned potential, and not DFT (36 atoms): 3 s on one shared H100.", "r²SCAN+rVV10 single point in our DFT code, 7 runs (75 atoms): 23 to 159 s each on 16 vCPUs (AMD EPYC, AMD EPYC 9755).", "r²SCAN+rVV10 relaxation in our DFT code, 7 runs (75 atoms): 65 to 184 s each on 16 vCPUs (AMD EPYC 9755).", "HSE06 single point in our DFT code (75 atoms): 12 s on one H200.", "HSE06 relaxation in our DFT code, 11 runs (75 atoms): 10 to 24 s each on one H100.", "HSE06 search for a lower electronic state in our DFT code, 5 runs (75 atoms): 20 to 30 s each on one H100.", "r²SCAN+rVV10 search for a lower electronic state in our DFT code, 6 runs (75 atoms): 232 to 433 s each on 16 vCPUs (AMD EPYC 9755).", "screened hybrid single point in our DFT code (75 atoms): 20 s on one H200.", "screened hybrid single point with a search for a lower electronic state in our DFT code, 5 runs (75 atoms): 29 to 64 s each on one H100.", "rev-vdW-DF2 single point in our DFT code (75 atoms): 12 s on 16 vCPUs (AMD EPYC).", "rev-vdW-DF2 relaxation with a search for a lower electronic state in our DFT code, 5 runs (75 atoms): 74 to 159 s each on 16 vCPUs (AMD EPYC 9755).", "r²SCAN+rVV10 spin–orbit single point in our DFT code (75 atoms): 12 s on one H200.", "r²SCAN+rVV10 spin–orbit single point with a search for a lower electronic state in our DFT code, 5 runs (75 atoms): 14 to 44 s each on one H100."]}